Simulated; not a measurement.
{"formula": "Sc5Co2PdIn2", "space_group": "P4/mbm", "property": "altermagnetism and spin splitting", "method": {"name": "r²SCAN", "program": "The DFT code and BoltzTraP2 26.3.1", "known_error": "Its classing of a given order agreed with a second analysis for all 137 antiferromagnets in our tests, and r²SCAN overstated the largest splitting by 40% in the one metal that we set against photoemission (Yang et al., arXiv:2405.12575)."}, "notes": ["The remaining notes are on the crystal's structure and ground state.", "r²SCAN puts the magnetic metals Cr, Fe and Co too low in energy beside many of their compounds, so one that has been made can seem unstable, most of all where that element is among its competing phases.", "r²SCAN can give a metal moments that are too large, or that the real one lacks, and can choose the wrong order."], "caution": "Some of these results are doubtful; see the notes after them.", "values": {"is_altermagnet": true, "largest_spin_moment_within_a_sphere_μB": 0.75, "wave_type": "d", "mean_splitting_in_the_top_1_eV_of_filled_states_eV": 0.038, "mean_splitting_in_the_bottom_1_eV_of_empty_states_eV": 0.026, "largest_splitting_in_those_filled_states_eV": 0.287, "largest_spin_polarisation_of_a_current_percent": null, "is_clearly_below_other_sorts_of_order": false, "best_other_order_less_best_altermagnet_meV_per_magnetic_atom": 0.6}, "structure": {"cell": {"a": 10.863, "c": 3.247}, "sites": [["Sc", "2c", 0, 0.5, 0.5], ["Sc", "8j", 0.071, 0.2027, 0.5], ["Co", "4g", 0.3676, 0.8676, 0], ["Pd", "2a", 0, 0, 0], ["In", "4g", 0.1738, 0.6738, 0]], "relaxed_in": "r²SCAN", "starting_structure": "a calculated one from the Alexandria database"}, "ground_state": {"method": "r²SCAN", "program": "dft", "energy_above_hull_meV_per_atom": 114, "magnetic_order": "antiferromagnetic", "kind_of_order_is_decided_in_this_method": false}, "notes_on_the_results": {"notes": ["Those differ slightly, which adds to the error of any difference between the runs, and can by itself fail a check.", "In the calculated order, spins are parallel out to 5.21 Å, and opposed in all of the Co–Co pairs at 6.00 Å and in none at 6.49 Å. The real crystal's pattern can be another.", "It is an altermagnet, of d-wave type. No translation or inversion takes one spin's atoms to the other's, but a fourfold rotation does. So the two spins' bands are split, with a sign that changes across two surfaces through Γ. Of the orders that were searched, the best that isn't an altermagnet lies within 4 meV per Co of it, which is too close to rank. An order that alternates from cell to cell is no altermagnet. For each of the 5 distinct ways to double the cell, the one that is most like this order was also run, with no atom moved from this order's own relaxed structure. The lowest of those, which alternates across the (100) planes, lies within 4 meV per Co of it, which is too close to rank. Of the others, 1 couldn't be compared, since it turned into an altermagnet as the electrons converged. The energy that is given for the best other order counts the lowest of the doubled cells too.", "The splittings leave out spin–orbit coupling, and are between each band and the same band of the other spin at its k-point. A mean splitting is over a mesh of 251 k-points that is skewed to keep off the planes where symmetry allows no splitting. The largest splitting found in the top 1 eV of the filled states is 0.29 eV, between −1.24 and −0.96 eV from the Fermi level, at a point near k = (0.33, 0.28, 0.18). Bands are paired in order of energy, which understates a splitting where they cross. By BoltzTraP2, at 300 K and with one relaxation time for both spins, a current is polarised by 0% at most, which is less than the k-mesh resolves. Here k is in the reciprocal axes of the conventional cell.", "The remaining notes are on the crystal's structure and ground state.", "The magnetic order is undecided, since the lowest states are too close to rank with confidence."]}, "run_times": {"this_property": ["r²SCAN single point with band energies (20 atoms, 256 k-points, bands at 125 k-points, spin-polarised): 2.1 min on 16 vCPUs (Intel Xeon).", "BoltzTraP2, band interpolation and Boltzmann transport for one spin (20 atoms, 12 bands, 108 irreducible k-points): 4 s on 16 vCPUs (AMD EPYC).", "r²SCAN single point, 5 runs (spin-polarised): from 37 s (20 atoms, 96 k-points) to 4.0 min (40 atoms, 48 k-points) on 16 vCPUs, summing to 11 min.", "r²SCAN single point, 3 runs (40 atoms, 48 k-points, spin-polarised): 2.2 to 4.5 min each on 16 vCPUs (Intel Xeon), summing to 9.1 min.", "Together these used 6.0 vCPU-hours."]}}